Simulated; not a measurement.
{"formula": "Nb2Co2GaBi", "space_group": "I-42d", "property": "spin–orbit splittings at the band edges", "method": {"name": "r²SCAN with spin–orbit coupling", "program": "dft", "known_error": "In our tests on 11 semiconductors with no atom heavier than tellurium, r²SCAN's split-off energies were typically 5% under the measured ones (in Carrier and Wei, arXiv:cond-mat/0403409), while its gaps are usually too narrow, and its spin splittings have had only one test against measurement (Sakano et al., arXiv:1205.3005)."}, "notes": ["The bands, and so the gap, were made self-consistent with spin–orbit coupling, with no atom moved.", "The remaining notes are on the crystal's structure and ground state.", "r²SCAN puts the magnetic metals Cr, Fe and Co too low in energy beside many of their compounds, so one that has been made can seem unstable, most of all where that element is among its competing phases.", "In an intermetallic compound, boride, carbide or silicide of a transition metal, the gap in r²SCAN can be too wide as well as too narrow."], "values": {"r²SCAN_gap_without_the_coupling_eV": 1.1, "r²SCAN_gap_with_the_coupling_eV": 1.05, "valence_top_at": "Γ", "conduction_bottom_at": "Γ", "valence_spin_splitting_meV": 0, "valence_spin_splitting_coefficient_α_eV_Å": "under 0.05", "conduction_spin_splitting_meV": 0, "conduction_spin_splitting_coefficient_α_eV_Å": 0.11}, "structure": {"cell": {"a": 5.888, "c": 11.726}, "sites": [["Nb", "8c", 0, 0, 0.2403], ["Co", "8d", 0.2376, 0.25, 0.125], ["Ga", "4a", 0, 0, 0], ["Bi", "4b", 0, 0, 0.5]], "relaxed_in": "r²SCAN", "starting_structure": "a calculated one from the Open Quantum Materials Database"}, "ground_state": {"method": "r²SCAN", "program": "dft", "energy_above_hull_meV_per_atom": 74, "magnetic_order": "none"}, "notes_on_the_results": {"notes": ["Without the coupling, neither edge is a threefold level that lies clear of the other bands, so no split-off energy is given.", "Spins at the valence edge: the band's two branches lie within 1 meV of each other. Near Γ they have no splitting that is linear in k, or one with a coefficient under 0.05 eV Å. The fit gives about 0.014, which is too small to be resolved here.", "Spins at the conduction edge: the band's two branches lie within 1 meV of each other. Near Γ they part by 2αk, with a linear coefficient α of 0.11 eV Å across [0 0 1] and next to nothing along it. The spins turn the opposite way to k as k goes round the point, in Dresselhaus's pattern. Their component along any one axis makes up at most 50% of their squared length, with each direction of k weighted by its splitting squared. Rashba's pattern makes up 0% of the spins' squared length, with the same weights."]}, "run_times": {"this_property": ["r²SCAN+SOC single point with band energies (12 atoms, 75 k-points, with a search for the band edges over many further k-points): 40 s on 16 vCPUs (AMD EPYC)."]}}